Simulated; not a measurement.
{"formula": "CuZnBr3", "space_group": "C2/m", "property": "relaxed structure and formation energy", "method": {"name": "r²SCAN+rVV10", "program": "dft", "known_error": "On layered crystals in our tests, it missed measured formation enthalpies by 0.08 eV per atom and volumes by 1.9% on average. Its competing phases and elements may have used any of our builds. Put on one zero, their energies agreed within 0.13 meV per atom in nine of ten, but about one magnetic run in fifty ended in another state."}, "notes": ["The hull is built from a list of measured and predicted phases of these elements, in the same method. Most of those were relaxed by a learned potential and then loosely by DFT, which in a few left the potential's cell as it was.", "In our tests the cohesive energies of 22 transition metals missed by 0.4 eV per atom on average, and a compound carries its elements' errors in proportion.", "A label such as Br1 counts that element's sites, in the structure's order.", "The formation energy is relative to fcc Cu, hcp Zn and solid Br₂.", "Our list of phases has no other structure of this formula, so none was compared.", "r²SCAN binds monovalent Cu in halides too weakly against divalent Cu and the metal, by 0.3 to 0.5 eV for each Cu atom in our tests against measurement. So it makes the real CuCl, CuBr and CuI unstable, and halides with less Cu too stable.", "r²SCAN+rVV10 puts Cu's and Ag's filled d levels too high, so such a compound's gap is typically 1 to 2 eV too narrow, and can close."], "values": {"formation_energy_eV_per_atom": -0.686, "energy_above_hull_meV_per_atom": 63, "cohesive_energy_eV_per_atom": 2.74, "band_gap_eV": 1.68, "gap_is_direct": false, "least_direct_gap_eV": 1.74, "density_g_per_cm3": 4.64, "volume_Å3_per_atom": 26.36, "magnetic_order": "none", "dimensions_of_bonding": 2, "is_polar": false, "nearest_neighbours_Å": {"Cu–Br": 2.34, "Zn–Br": 2.38}, "neighbours": {"Cu": "5 Br (1 at 2.34, 2 at 2.39 and 2 at 3.38 Å) and 1 Zn at 3.33 Å", "Zn": "4 Br (1 at 2.38, 2 at 2.42 and 1 at 2.45 Å) [ZnBr₄ tetrahedron, angles 105 to 114°]", "Br1": "2 Zn at 2.42 Å (106° apart)", "Br2": "3 Cu (1 at 2.34 and 2 at 3.38 Å) and 1 Zn at 2.38 Å", "Br3": "2 Cu at 2.39 Å and 1 Zn at 2.45 Å"}, "shortest_distances_of_other_pairs_Å": {"Cu–Cu": 3.87, "Zn–Zn": 3.87}, "lowest_mixture_of_other_formulas": [{"formula": "ZnBr2", "space_group": "I4_1/acd", "share_of_atoms": 0.6, "formation_energy_eV_per_atom": -1.011, "structure_is_from": "the Materials Project"}, {"formula": "Cu3Br4", "space_group": "P-43m", "share_of_atoms": 0.35, "formation_energy_eV_per_atom": -0.405, "structure_is_from": "OQMD"}, {"formula": "Cu", "share_of_atoms": 0.05}], "energy_above_that_mixture_meV_per_atom": 63}, "structure": {"cell": {"a": 12.989, "b": 3.869, "c": 10.543, "beta": 95.85}, "sites": [["Cu", "4i", 0.1884, 0, 0.3272], ["Zn", "4i", 0.4193, 0, 0.216], ["Br", "4i", 0.1346, 0, 0.9127], ["Br", "4i", 0.3591, 0, 0.4219], ["Br", "4i", 0.3914, 0, 0.7725]], "relaxed_in": "r²SCAN+rVV10", "before_relaxation": {"source": "a calculated one from the Alexandria database", "space_group": "C2/m", "cell": {"a": 13.619, "b": 3.985, "c": 11.81, "beta": 97.12}, "sites": [["Cu", "4i", 0.1854, 0, 0.3128], ["Zn", "4i", 0.4141, 0, 0.2199], ["Br", "4i", 0.1318, 0, 0.8984], ["Br", "4i", 0.3495, 0, 0.4004], ["Br", "4i", 0.4002, 0, 0.7549]]}}, "notes_on_the_results": {"notes": ["DFT reaches this structure both by itself and after a learned potential has taken the relaxation's first steps. No distortion of lower symmetry was looked for, except any that an order of spins or orbitals brings, so the crystal may be unstable against one.", "Through its 5 Br, Cu shares edges with 4 Cu, and corners with 5 Zn. Through its 4 Br, Zn shares corners with 5 Cu and 2 Zn (Zn–Br–Zn 106°).", "The strongest bonds, judged by their lengths, form layers, and the shortest contact between those is Cu–Br at 3.38 Å.", "No moments survive from a start with parallel spins.", "The band gap is indirect, from the zone-boundary point k = (1, 0, 0) to Γ. The least direct gap lies at Γ. Here k is in the reciprocal axes of the conventional cell."]}, "run_times": {"relaxation_and_ground_state": ["The learned potential PET-MAD, first guess at the structure, which DFT may not use (10 atoms): 13 s on 4 vCPUs (AMD EPYC).", "r²SCAN+rVV10 single point, 2 runs (10 atoms, spin-polarised): 10 s (36 k-points) and 14 s (40 k-points) on 4 vCPUs (AMD EPYC).", "r²SCAN+rVV10 relaxation, 2 runs (10 atoms): 5 s (160 k-points, 2 steps) and 7 s (40 k-points, 8 steps) on 16 vCPUs (AMD EPYC).", "r²SCAN+rVV10 relaxation, 2 runs (10 atoms): 7 s (24 k-points, 2 steps) and 10 s (25 k-points, 6 steps) on 4 vCPUs (AMD EPYC).", "r²SCAN+rVV10 single point with band energies (10 atoms, 40 k-points, bands at 98 k-points): 5 s on 16 vCPUs (AMD EPYC).", "r²SCAN+rVV10 single point with band energies (10 atoms, 40 k-points, bands at 20 k-points): 8 s on 4 vCPUs (AMD EPYC).", "Together these used 8.7 vCPU-minutes."]}}